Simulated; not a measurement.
{"formula": "La6N3S4Cl", "space_group": "Pnma", "property": "orbital make-up of the electronic states", "method": {"name": "r²SCAN, with Löwdin's projections of the states", "program": "our DFT code", "known_error": "In our tests on 61 crystals, our DFT code and VASP agreed within 0.05 eV on a centre and 1 point on a share nine times in ten, but another choice of orbitals often changes a share by 10 to 60% of itself, and typically moves a centre by 0.1 eV, or by 0.3 for an early metal's d and 0.7 for a metal's p."}, "notes": ["Our DFT code projects the states on free atoms' orbitals, made orthogonal by Löwdin's method, and our own script averages over energy, so counts and shares are approximate.", "A shell's centre is the mean energy of the middle 80% of its filled states, over all its element's atoms, and its marks are the means around their 10% and 90% points. Its count includes its share of the bonds, so a formally empty shell has one too.", "What a shell has below the lowest energy that is counted, as in the 2s bands of N, O and F, is left out, so its count can be short.", "Energies are from the valence-band top, and states are counted down to −12 eV. A shell may have gaps between its marks, so its centre is a mean and needn't be a level. Weight in a distant band can pull a mark far out, and the centre too.", "The shares of the highest filled and the lowest empty state are means over any states that are degenerate with them. Those within 0.3 eV can differ, since a flatter band nearby can outweigh that state.", "The rest of the states lies in shells that aren't named, such as most elements' outer s, or in no orbital, as between the atoms. Most metals' empty p shells aren't projected on, so their neighbours' counts and shares take in part of that weight.", "The d shell of La is wide enough to take in part of the neighbours' states, so its weight in the filled states can be too high.", "The f shell of La is empty in the free atom, so its count is mixed in from other states, and its weight in the filled states depends much on the projection.", "r²SCAN puts the empty f levels of La too low, so their share of the lowest empty states can be too high.", "The remaining notes are on the crystal's structure and ground state.", "The gap in r²SCAN is typically 20 to 30% too narrow, by our tests."], "values": {"filled_shells": {"La 5d": {"electrons_per_atom": 1.7, "centre_eV": -2.4, "lower_mark_eV": -9.5, "upper_mark_eV": -0.6}, "La 4f": {"electrons_per_atom": 0.2, "centre_eV": -1.09, "lower_mark_eV": -5.2, "upper_mark_eV": -0.2}, "N 2p": {"electrons_per_atom": 3.9, "centre_eV": -0.94, "lower_mark_eV": -2.0, "upper_mark_eV": -0.3}, "S 3p": {"electrons_per_atom": 4.7, "centre_eV": -1.85, "lower_mark_eV": -2.8, "upper_mark_eV": -0.6}, "Cl 3p": {"electrons_per_atom": 5.3, "centre_eV": -4.95, "lower_mark_eV": -5.1, "upper_mark_eV": -4.1}}, "shares_within_0.3_eV_of_the_valence_band_top_percent": {"N 2p": 54, "S 3p": 21, "La 5d": 13, "La 4f": 7, "the rest": 5}, "shares_within_0.3_eV_of_the_conduction_band_bottom_percent": {"La 5d": 69, "La 4f": 8, "S 3p": 8, "N 2p": 3, "Cl 3p": 1, "the rest": 11}, "shares_of_the_highest_filled_state_percent": {"N 2p": 56, "S 3p": 19, "La 5d": 11, "La 4f": 8, "the rest": 6}, "shares_of_the_lowest_empty_state_percent": {"La 5d": 71, "S 3p": 8, "La 4f": 7, "N 2p": 3, "Cl 3p": 1, "the rest": 10}}, "structure": {"cell": {"a": 11.902, "b": 4.117, "c": 27.238}, "sites": [["La", "4c", 0.0533, 0.25, 0.1905], ["La", "4c", 0.057, 0.25, 0.9257], ["La", "4c", 0.0909, 0.25, 0.4595], ["La", "4c", 0.1173, 0.25, 0.7055], ["La", "4c", 0.2609, 0.25, 0.3299], ["La", "4c", 0.2671, 0.25, 0.0648], ["N", "4c", 0.3868, 0.25, 0.2608], ["N", "4c", 0.4032, 0.25, 0.0108], ["N", "4c", 0.4361, 0.25, 0.3746], ["S", "4c", 0.2857, 0.25, 0.8961], ["S", "4c", 0.3204, 0.25, 0.6391], ["S", "4c", 0.3531, 0.25, 0.5051], ["S", "4c", 0.4557, 0.25, 0.1359], ["Cl", "4c", 0.367, 0.25, 0.7663]], "relaxed_in": "r²SCAN", "starting_structure": "a calculated one from the Materials Project"}, "ground_state": {"method": "r²SCAN", "program": "our DFT code", "energy_above_hull_meV_per_atom": 62, "magnetic_order": "none"}, "notes_on_the_results": {"notes": ["The remaining notes are on the crystal's structure and ground state.", "The crystal lies 62 meV per atom above another structure of this formula, one built by analogy with a form of La₆N₃S₄Br, in space group Pnma too but with its atoms arranged differently."]}, "run_times": {"this_property": ["Our DFT code, r²SCAN single point with density of states (56 atoms, 54 k-points, 210-point k-mesh for the density of states): 9.1 min on 16 vCPUs (AMD EPYC)."]}}